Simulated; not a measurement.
{"formula": "NaCdF3", "space_group": "R3c", "property": "refractive index and optical absorption", "method": {"name": "r²SCAN by independent particles, moved to HSE06's gap, without excitons, local fields, phonons or spin–orbit coupling", "program": "dft", "known_error": "In our tests on 54 crystals with direct gaps over 1.2 eV, it missed the refractive index measured below the gap by 3% on average, while Abbe numbers were about a quarter too high, and absorption near the edge was often only half the measured."}, "notes": ["The onsets rest on HSE06's gap, which is too narrow in such halides, and leave out excitons, which lower a real edge and so take back part of that error. In our tests on five, that gap lay from 1.5 eV under the measured edge of absorption to 0.3 above it.", "The remaining notes are on the crystal's structure and ground state.", "The gap of a halide in r²SCAN is typically 25 to 35% too narrow, by our tests."], "structure": {"cell": {"a": 5.727, "c": 14.995}, "sites": [["Na", "6a", 0, 0, 0], ["Cd", "6a", 0, 0, 0.211], ["F", "18b", 0.0444, 0.3642, 0.2764]], "relaxed_in": "r²SCAN", "starting_structure": "a calculated one from the Materials Project"}, "values": {"refractive_index_at_long_wavelengths": 1.46, "electronic_permittivity": 2.13, "refractive_index_at_589_nm": 1.47, "refractive_index_at_589_nm_by_polarisation": {"across c": 1.47, "along c": 1.46}, "birefringence_at_long_wavelengths": 0.006, "birefringence_at_589_nm": 0.006, "abbe_number": 67, "onset_of_direct_absorption_at_1_per_μm_eV": 6.5, "onset_above_band_gap_eV": 0.91, "onset_of_direct_absorption_at_10_per_μm_eV": 6.94, "direct_absorption_at_589_nm_per_μm": 0, "efficiency_of_an_ideal_solar_cell_0.5_μm_thick_by_direct_absorption_percent": 0.0}, "ground_state": {"method": "r²SCAN", "program": "dft", "energy_above_hull_meV_per_atom": 20, "magnetic_order": "none"}, "notes_on_the_results": {"notes": ["Every transition is moved up by 1.37 eV, which makes the least direct gap 5.59 eV, as in HSE06. That is also its band gap.", "The transition across r²SCAN's least direct gap, at Γ, is forbidden or nearly so: its Kane energy 2|p|²/m is under 0.01 eV. The first transition at that point whose mean Kane energy is 1 eV or more lies 1.04 eV higher.", "Direct absorption that is under 1 per μm, but can still matter in a thick piece, begins at the least direct gap of 5.59 eV.", "Some polarisation reaches 1 per μm at 6.47 eV, and at 6.58 eV all of them do, a spread of 0.10 eV. By axis, it is first reached at 6.47 eV across c and 6.58 eV along c.", "Up to 13 eV, the mean ε₂, smoothed by 0.1 eV, has peaks of 1.2 at 9.1 eV and 1.2 at 12.2 eV."]}, "run_times": {"this_property": ["HSE06 single point with band energies (10 atoms, 50 k-points, bands at 2 k-points): 12 s on 16 vCPUs (AMD EPYC).", "r²SCAN single point with independent-particle optics (10 atoms, 5×5×5 k-mesh, 81 bands, k·p interpolation between the k-points): 45 s on 4 vCPUs (Intel Xeon).", "r²SCAN single point with independent-particle optics (10 atoms, 5×5×5 k-mesh, 1 k-point for the optics, 18 empty bands): 15 s on 4 vCPUs (Intel Xeon).", "Together these used 7.2 vCPU-minutes."]}}